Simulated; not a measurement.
{"formula": "Y3Au4Si2", "space_group": "C2/m", "property": "plasma frequency and Fermi velocity", "method": {"name": "r²SCAN", "program": "The DFT code and BoltzTraP2 26.3.1", "known_error": "In our tests on 28 metals, its plasma frequencies missed the measured ones by 13% in the median and were mostly too high, most of all in the magnets Fe and FeSn, at 1.7 and 2.6 times the measured."}, "notes": ["BoltzTraP2 interpolated the bands from 845 irreducible k-points. The sums over the Fermi surface are at 300 K, without spin–orbit coupling. The plasma frequency is Drude's, unscreened. All electrons are taken to have one mean free path λ, which isn't calculated. Correlations that make electrons heavier are left out."], "structure": {"cell": {"a": 10.719, "b": 4.365, "c": 8.608, "beta": 110.95}, "sites": [["Y", "2a", 0, 0, 0], ["Y", "4i", 0.3352, 0, 0.3361], ["Au", "4i", 0.0579, 0, 0.3799], ["Au", "4i", 0.2864, 0, 0.9305], ["Si", "4i", 0.3937, 0, 0.7205]], "relaxed_in": "r²SCAN", "starting_structure": "a calculated one from the Alexandria database"}, "values": {"plasma_frequency_eV": 3.29, "rms_fermi_velocity_1e5_m_per_s": 5.68, "resistivity_times_mean_free_path_1e-16_ohm_m2": 29.1, "lowest_plasma_frequency_eV": 2.63, "highest_plasma_frequency_eV": 3.59, "resistivity_times_mean_free_path_along_best_axis_1e-16_ohm_m2": 25.6, "resistivity_times_mean_free_path_along_worst_axis_1e-16_ohm_m2": 38.0}, "ground_state": {"method": "r²SCAN", "program": "dft", "energy_above_hull_meV_per_atom": 31, "magnetic_order": "none"}, "notes_on_the_results": {"notes": ["The plasma frequency is 3.59 eV along [10−1], 3.56 along b and 2.63 at 13° from [101], with a root mean square of 3.29. On their own k-mesh, these sums have 0.27 states per eV and atom at the Fermi level.", "The resistivity times λ is 25.6 × 10⁻¹⁶ Ω m² along b, 26.5 at 17° from a and 38.0 at 17° from the normal to the ab plane, with a harmonic mean of 29.1."]}, "run_times": {"this_property": ["r²SCAN single point with band energies, 5 runs (9 atoms, 240 k-points): from 11 s (bands at 134 k-points) to 22 s (bands at 845 k-points) on 16 vCPUs (AMD EPYC), summing to 87 s.", "BoltzTraP2, band interpolation and Boltzmann transport, 3 runs (9 atoms, 6 bands): from 6 s (134 irreducible k-points) to 10 s (845 irreducible k-points) on 4 vCPUs (AMD EPYC), summing to 22 s.", "Together these used 25 vCPU-minutes."]}}